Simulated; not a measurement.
{"formula": "LaPdCuGa2", "space_group": "I-4m2", "property": "plasma frequency and Fermi velocity", "method": {"name": "r²SCAN", "program": "The DFT code and BoltzTraP2 26.3.1", "known_error": "In our tests on 28 metals, its plasma frequencies missed the measured ones by 13% in the median and were mostly too high, most of all in the magnets Fe and FeSn, at 1.7 and 2.6 times the measured."}, "notes": ["BoltzTraP2 interpolated the bands from 528 irreducible k-points. The sums over the Fermi surface are at 300 K, without spin–orbit coupling. The plasma frequency is Drude's, unscreened. All electrons are taken to have one mean free path λ, which isn't calculated. Correlations that make electrons heavier are left out."], "values": {"plasma_frequency_eV": 4.75, "rms_fermi_velocity_1e5_m_per_s": 4.29, "resistivity_times_mean_free_path_1e-16_ohm_m2": 10.9, "lowest_plasma_frequency_eV": 4.57, "highest_plasma_frequency_eV": 5.11, "resistivity_times_mean_free_path_along_best_axis_1e-16_ohm_m2": 10.8, "resistivity_times_mean_free_path_along_worst_axis_1e-16_ohm_m2": 11.0}, "structure": {"cell": {"a": 4.424, "c": 9.782}, "sites": [["La", "2a", 0, 0, 0], ["Pd", "2c", 0, 0.5, 0.25], ["Cu", "2d", 0, 0.5, 0.75], ["Ga", "4e", 0, 0, 0.37]], "relaxed_in": "r²SCAN", "starting_structure": "a calculated one from the Alexandria database"}, "ground_state": {"method": "r²SCAN", "program": "dft", "energy_above_hull_meV_per_atom": 46, "magnetic_order": "none"}, "notes_on_the_results": {"notes": ["The plasma frequency is 4.57 eV in the ab plane and 5.11 along c, with a root mean square of 4.75. On their own k-mesh, these sums have 0.90 states per eV and atom at the Fermi level.", "The resistivity times λ is 11.0 × 10⁻¹⁶ Ω m² in the ab plane and 10.8 along c, with a harmonic mean of 10.9."]}, "run_times": {"this_property": ["r²SCAN single point with band energies, 4 runs (5 atoms, 512 k-points): from 16 s (bands at 89 k-points) to 52 s (bands at 320 k-points) on 4 vCPUs, summing to 2.3 min.", "r²SCAN single point with band energies (5 atoms, 512 k-points, bands at 528 k-points): 7 s on 16 vCPUs (AMD EPYC).", "BoltzTraP2, band interpolation and Boltzmann transport, 3 runs (5 atoms, 4 bands): from 9 s (89 irreducible k-points) to 12 s (528 irreducible k-points) on 4 vCPUs (AMD EPYC), summing to 30 s.", "Together these used 13 vCPU-minutes."]}}